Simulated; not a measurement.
{"formula": "Au2O(SeO3)2", "space_group": "Pba2", "property": "Pockels effect", "method": {"name": "r²SCAN perturbation theory for χ⁽²⁾, the Raman tensors and the Born charges, and r²SCAN+rVV10 finite displacements for the vibrations at Γ, in a clamped cell at 0 K and at low optical frequency", "program": "The DFT code, with our own scripts for combining those by Veithen, Gonze and Ghosez's formula", "known_error": "In our tests on ten bulk crystals with gaps over 1.5 eV in r²SCAN, a main entry was typically 16% from the measured one and 0.6 to 1.3 times it, but three or four times off against films of AlN and GaN, and other entries were rougher."}, "notes": ["r is in Voigt's notation, with x, y and z along a, b and c. Symmetry gives the entries that aren't listed, and all change sign in the inverted crystal.", "Each largest value is over all polarisations of the light and directions of the field. The field's sense, which isn't given, is the one that makes r positive, and its parts' signs follow that.", "A field E changes the refractive index n by −n³rE/2.", "The values leave out spin–orbit coupling.", "The remaining notes are on the crystal's structure and ground state.", "In our tests on compounds of Rh, Ir, Pd, Pt or Au with oxygen or a halogen, the gap in r²SCAN+rVV10 was typically 30 to 50% narrower than HSE06's, which may itself be too wide."], "structure": {"cell": {"a": 6.911, "b": 11.419, "c": 3.977}, "sites": [["Au", "4c", 0.1927, 0.0645, 0], ["Se", "4c", 0.1059, 0.3271, 0.2644], ["O", "2a", 0, 0, 0.6879], ["O", "4c", 0.0324, 0.2107, 0.0148], ["O", "4c", 0.1223, 0.6247, 0.3614], ["O", "4c", 0.1587, 0.4173, 0.9298]], "relaxed_in": "r²SCAN+rVV10", "starting_structure": "a calculated one from the Materials Project"}, "values": {"largest_r_pm_per_V": 1.57, "largest_n3r_pm_per_V": 15.3, "largest_n3r_over_the_permittivity_along_the_field_pm_per_V": 2.86, "of_the_largest_r": {"light_polarised": "at θ = 34° from z and φ = 90° from x", "field": "at θ = 39° from z and φ = 90° from x", "electrons_part_pm_per_V": 0.73, "ions_part_pm_per_V": 0.84, "clamped_permittivity_along_the_field": 6.38, "vibrations_that_give_most": [{"frequency_cm-1": 581, "part_pm_per_V": 0.67, "kinetic_energy": "86% on O"}, {"frequency_cm-1": 474, "part_pm_per_V": -0.31, "kinetic_energy": "98% on O"}]}, "of_the_largest_n3r": {"light_polarised": "at θ = 56° from z and φ = 90° from x", "field": "at θ = 45° from z and φ = 90° from x", "refractive_index": 2.233, "r_pm_per_V": 1.37, "electrons_part_pm_per_V": 0.75, "ions_part_pm_per_V": 0.62, "vibrations_that_give_most": [{"frequency_cm-1": 581, "part_pm_per_V": 0.49, "kinetic_energy": "86% on O"}, {"frequency_cm-1": 474, "part_pm_per_V": -0.21, "kinetic_energy": "98% on O"}]}, "of_the_largest_n3r_over_the_permittivity": {"light_polarised": "at θ = 60° from z and φ = 90° from x", "field": "at θ = 15° from z and φ = 90° from x", "refractive_index": 2.262, "r_pm_per_V": 1.15, "electrons_part_pm_per_V": 0.56, "ions_part_pm_per_V": 0.58, "clamped_permittivity_along_the_field": 4.64, "vibrations_that_give_most": [{"frequency_cm-1": 581, "part_pm_per_V": 0.65, "kinetic_energy": "86% on O"}, {"frequency_cm-1": 474, "part_pm_per_V": -0.27, "kinetic_energy": "98% on O"}]}, "r_pm_per_V": {"r33": -1.44, "r42": -1.06, "r23": -0.77, "r51": -0.63, "r13": -0.18}, "electrons_parts_pm_per_V": {"r33": -0.41, "r42": -0.7, "r23": -0.43, "r51": -0.64, "r13": -0.41}, "ions_parts_pm_per_V": {"r33": -1.03, "r42": -0.36, "r23": -0.35, "r51": 0.02, "r13": 0.23}, "refractive_indices_for_light_polarised": {"along a": 2.38, "along b": 2.441, "along c": 1.907}}, "ground_state": {"method": "r²SCAN+rVV10", "program": "dft", "energy_above_hull_meV_per_atom": 5, "magnetic_order": "none"}, "notes_on_the_results": {"notes": ["The electrons' response keeps r²SCAN's own gap, which is about 1.7 eV on its k-mesh, though a mesh can miss the band edges. The cell is clamped, as above its acoustic resonances, so the part that a piezoelectric strain adds is left out."]}, "run_times": {"this_property": ["r²SCAN DFPT Raman tensors and χ⁽²⁾ with their ground state (22 atoms, 48 k-points, further k-points of its own for the field's response): 3.7 min on 16 vCPUs (AMD EPYC).", "r²SCAN+rVV10 finite-difference Γ-point phonons with their ground state (22 atoms, 48 k-points): 4.8 min on 16 vCPUs (AMD EPYC).", "r²SCAN DFPT permittivity and Born charges with their ground state (22 atoms, 48 k-points, further k-points of its own for the field's response): 75 s on 16 vCPUs (AMD EPYC).", "Together these used 2.6 vCPU-hours."]}}